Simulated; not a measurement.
{"formula": "AuScGeS3", "space_group": "Cmcm", "property": "refractive index and optical absorption", "method": {"name": "r²SCAN by independent particles, moved to HSE06's gap, without excitons, local fields, phonons or spin–orbit coupling", "program": "dft", "known_error": "In our tests on 54 crystals with direct gaps over 1.2 eV, it missed the refractive index measured below the gap by 3% on average, while Abbe numbers were about a quarter too high, and absorption near the edge was often only half the measured."}, "notes": ["If p, d or f levels of Au form a band edge, spin–orbit coupling mixes them, which can brighten a weak or forbidden transition, though not one that parity forbids, and can shrink the spread between polarisations.", "The onsets share the error of HSE06's gap. In our tests on 150 semiconductors to which it gave 1 to 4 eV, HSE06 missed the measured gap by 0.3 eV on average, and was up to about 1 eV too narrow in ionic ones."], "values": {"refractive_index_at_long_wavelengths": 3.38, "electronic_permittivity": 11.4, "refractive_index_at_589_nm": 4.56, "refractive_index_at_589_nm_by_polarisation": {"along a": 4.35, "along b": 5.06, "along c": 4.32}, "birefringence_at_long_wavelengths": 0.228, "birefringence_at_589_nm": 0.739, "abbe_number": null, "onset_of_direct_absorption_at_1_per_μm_eV": 1.66, "onset_above_band_gap_eV": 0.53, "onset_of_direct_absorption_at_10_per_μm_eV": 1.98, "direct_absorption_at_589_nm_per_μm": 18, "efficiency_of_an_ideal_solar_cell_0.5_μm_thick_by_direct_absorption_percent": 19.5}, "structure": {"cell": {"a": 3.738, "b": 13.53, "c": 9.896}, "sites": [["Au", "4c", 0, 0.3355, 0.25], ["Sc", "4a", 0, 0, 0], ["Ge", "4c", 0, 0.6799, 0.25], ["S", "4c", 0, 0.0563, 0.25], ["S", "8f", 0, 0.3688, 0.0187]], "relaxed_in": "r²SCAN", "starting_structure": "a calculated one from the Open Quantum Materials Database"}, "ground_state": {"method": "r²SCAN", "program": "dft", "energy_above_hull_meV_per_atom": 96, "magnetic_order": "none"}, "notes_on_the_results": {"notes": ["Every transition is moved up by 0.32 eV, which makes the least direct gap 1.35 eV, as in HSE06. The band gap in HSE06 is 1.14 eV, and without phonons nothing is absorbed between the two.", "The transition across r²SCAN's least direct gap, at Γ, is forbidden or nearly so: its Kane energy 2|p|²/m is under 0.01 eV. The first transition at that point whose mean Kane energy is 1 eV or more lies 0.34 eV higher.", "Direct absorption that is under 1 per μm, but can still matter in a thick piece, begins at the least direct gap of 1.35 eV.", "Some polarisation reaches 1 per μm at 1.59 eV, and at 1.87 eV all of them do, a spread of 0.28 eV. By axis, it is first reached at 1.83 eV along a, 1.59 eV along b and 1.87 eV along c.", "Up to 8 eV, the mean ε₂, smoothed by 0.1 eV, has a peak of 14 at 3.4 eV.", "Light of 589 nm lies above the direct gap, so the index there is the real part of a complex one, which we haven't tested and which can change fast with the wavelength. The mean index doesn't rise from 656 nm to 486, where it is 4.32 and 3.85, so it has no Abbe number.", "Sunlight (AM1.5G) offers 43.0 mA/cm² above the band gap of 1.14 eV, of which a film 500 nm thick on a mirror, with no reflection at its front, absorbs 25.5 by direct transitions. With only the radiative loss of a perfect absorber with that gap, a film's efficiency would be 19.5%.", "The remaining notes are on the crystal's structure and ground state.", "At its size, the gap in r²SCAN is typically 20 to 40% too narrow, by our tests, and can be under half the real one."]}, "run_times": {"this_property": ["HSE06 single point with band energies (12 atoms, 81 k-points, bands at 7 k-points): 26 s on 16 vCPUs (AMD EPYC).", "r²SCAN single point with independent-particle optics (12 atoms, 144 k-points, 120 bands, k·p interpolation between the k-points): 75 s on 4 vCPUs (AMD EPYC).", "r²SCAN single point with independent-particle optics (12 atoms, 144 k-points, 1 k-point for the optics, 28 empty bands): 23 s on 4 vCPUs (AMD EPYC).", "Together these used 13 vCPU-minutes."]}}